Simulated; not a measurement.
{"series": "Guests making the same hops into vacancies of amorphous Ru₄₆W₂₈N₂₆, in which only the guest changes", "guest": "Sb", "host": "amorphous Ru₄₆W₂₈N₂₆", "what": "One Sb atom on a site of Ru or W, hopping into a vacancy of that site's element beside it. A real glass needn't diffuse by vacancies, which can close up, above all when it's warm.", "method": "Plane-wave PAW DFT in our DFT code, in neutral cells at the host's own lattice, with a Gaussian smearing of 0.1 eV and no vibrational terms. r²SCAN relaxed the atoms to about 0.025 eV/Å, and ran climbing-image elastic bands to 0.06, at the one k-point (¼, ¼, ¼) and without the program's default test that a top has only one unstable direction. Its energies are single points with a search for lower electronic states, on a shifted 2×2×2 mesh, with a smooth cutoff centred on 510 eV, and are extrapolated to no smearing. PBEsol and RPBE have the same structures, scaled to the host's volume in that functional, with no relaxation or search of their own, so a very low barrier can come out negative. They start from r²SCAN's state, or for a foreign guest from V to Ni afresh, with a moment on it.", "search": "The learned potential PET-MAD-S 1.6 tried 24 random vacancies, each with up to three of its nearest like atoms. 22 stayed open at both ends of a hop with a barrier, and each took its easiest such hop. r²SCAN ran 12 of them for the host's own atom, and these are among those that it confirmed. So they aren't a fair sample of all its sites, and probably favour that atom over a guest. A guest starts from that atom's band. The potential also relaxed three bowed paths for it, and r²SCAN ran the lowest that went another way, if that was about as low. Other neighbours' hops, and the vacancy's way back round the guest, weren't tried.", "definitions": "The substitution energy is that of exchanging a host atom for the guest, with both elements as reservoirs. It and the binding count from any lower state to which the host relaxed once its atom was put back (host_settled_by_eV). A vacancy's formation energy is against its own element too. The binding is positive where the guest makes the vacancy cheaper to form. The barrier is the path's top over its start. The activation over the host's own atom is the guest's barrier, less that atom's on the same hop and less the binding. An element's reference is its crystal, relaxed in each functional: rhombohedral Sb; hexagonal close-packed Ru; body-centred cubic W. A rate is (kT/h) exp(−barrier/kT), with that prefactor assumed, for a guest that is already at the start. It ignores the hop back, and so is no rate of diffusion. Neighbours lie within 0.45 Å of the sum of the two covalent radii. Charges and volumes are Bader's, and are null where the program warned of unstable basins at or beside the guest, and for Be, whose charges proved erratic. Moments are Hirshfeld's, and in a host that is otherwise no magnet a small one on the cell alone may be an artefact. atoms_near lists those within 3.6 Å of the guest, by their x, y and z from it in Å. band is at the one k-point, and gives each image's distance of the guest from its start in Å, and its energy in eV. Of the other bands, an unfinished one was usually stopped as too high, so its top is no saddle, and one to no well ends under 0.05 eV below its top. band's_warnings are the program's own codes. estimated_change_at_a_relaxed_volume_eV comes from the pressures and the bulk modulus, and isn't included in any value.", "lab_check": "This sort of host hasn't been checked. In metallic glasses, changes between guests in the main method's mean activation over the host's own atom missed those in measured activation energies of diffusion by 105% of their size.", "known_errors": "Sites differ, and one guest's barriers in one host scatter by a median 60% of their mean. A missed path leaves a barrier too high. Twice as many bowed paths from another seed moved 48 barriers by a mean of 0.000 eV (0.0% of their mean size). Going from the one k-point to the mesh moved 1309 barriers of voids and vacancies by a mean of 0.05 eV (5% of their mean size), and a 3×3×3 mesh then moved 16 voids' barriers by a mean of 0.02 eV (1% of their mean size). VASP's r²SCAN, on the same structures, differed from 23 barriers by a mean of 0.005 eV (0.5% of their mean size). The test of a top's order left 13 voids' barriers unchanged, 12 of them in metallic glasses. Three more, in trial cells of nitrides, gave no comparison, as the repeat found a lower start. No larger cell was tried.", "the_host": {"cells": "3 periodic cells with no surface, chosen from four or five for a low energy and no strong Bragg peak, though so small a cell can be partly ordered or demixed. Learned potentials quenched them from the melt (NEP89, under 1 GPa, at about 9 and 30 K/ps; PET-MAD-S 1.6 at about 200 K/ps), with springs to keep hot anions from pairing. The learned PET-MAD-S 1.6 annealed each briefly and kept whichever of 400 or more local disturbances, swaps of unlike atoms among them, lowered it, and r²SCAN relaxed it to about zero stress. Such a glass can still settle further, and a deposited film can be more porous, less pure or crystalline.", "atoms_in_a_cell": {"N": 28, "Ru": 50, "W": 30}, "in_r²SCAN_without_spin": {"density_g_cm3": 13.04, "one_cell's_rough_bulk_modulus_GPa": 260, "states_at_the_Fermi_level_per_eV_and_atom": 0.58, "mean_Bader_charges_e": {"N": -1.32, "Ru": -0.07, "W": 1.34}}}, "over_the_hops": {"on_Ru_sites": {"substitution_energy_eV": {"count": 2, "mean": {"r²SCAN": 0.15, "PBEsol": 0.03, "RPBE": 0.22}, "r²SCAN's_range": [-0.79, 1.09], "r²SCAN's_standard_error": 0.94, "methods'_agreement_beyond_0.05_eV": {"on_each_member's_sign": {"agree": 2, "disagree": 0}, "on_each_pair's_order": {"agree": 1, "disagree": 0}}}, "binding_to_the_vacancy_eV": {"count": 1, "mean": {"r²SCAN": 0.47, "PBEsol": 0.62, "RPBE": 0.42}, "methods'_agreement_beyond_0.05_eV": {"on_each_member's_sign": {"agree": 1, "disagree": 0}}}, "barrier_eV": {"count": 1, "mean": {"r²SCAN": 0.16, "PBEsol": 0.06, "RPBE": 0.17}, "methods'_agreement_beyond_0.05_eV": {"on_each_member's_sign": {"agree": 1, "disagree": 0}}}, "activation_over_the_host's_own_atom_eV": {"count": 1, "mean": {"r²SCAN": -1.49, "PBEsol": -1.67, "RPBE": -1.51}, "methods'_agreement_beyond_0.05_eV": {"on_each_member's_sign": {"agree": 1, "disagree": 0}}}}, "on_W_sites": {"substitution_energy_eV": {"count": 2, "mean": {"r²SCAN": 2.26, "PBEsol": 2.19, "RPBE": 2.19}, "r²SCAN's_range": [2.07, 2.45], "r²SCAN's_standard_error": 0.19, "methods'_agreement_beyond_0.05_eV": {"on_each_member's_sign": {"agree": 2, "disagree": 0}, "on_each_pair's_order": {"agree": 1, "disagree": 0}}}, "binding_to_the_vacancy_eV": null, "barrier_eV": {"count": 2, "mean": {"PBEsol": 1.19, "RPBE": 1.32}, "r²SCAN's_range": [1.59], "r²SCAN's_standard_error": 0.35, "methods'_agreement_beyond_0.05_eV": {"on_each_member's_sign": {"agree": 2, "disagree": 0}, "on_each_pair's_order": {"agree": 1, "disagree": 0}}}, "activation_over_the_host's_own_atom_eV": null}}, "hops": [{"hop": 1, "cell": 1, "between_sites_of": "W", "no_binding": "The guest's places with and without the vacancy are 1.3 Å apart, so the difference between two sites might count as binding.", "doubts": ["Some of these results are doubtful; see the notes after them."], "barrier_eV": {"PBEsol": 0.85, "RPBE": 1.04}, "end_over_start_eV": {"PBEsol": 0.85, "RPBE": 1.04}, "substitution_energy_eV": {"r²SCAN": 2.07, "PBEsol": 1.97, "RPBE": 2.04}, "barrier_of_the_host's_own_atom_eV": {"r²SCAN": 1.16, "PBEsol": 1.02, "RPBE": 1.23}, "vacancy's_formation_energy_with_no_guest_eV": {"PBEsol": 1.94, "RPBE": 1.07}, "log10_of_the_hop's_rate_per_s": {"100 °C": {"r²SCAN": 0.8, "PBEsol": 1.4, "RPBE": -1.2, "spread": 2.6}, "400 °C": {"r²SCAN": 6.4, "PBEsol": 6.8, "RPBE": 5.3, "spread": 1.5}}, "in_r²SCAN": {"with_no_vacancy": {"distance_from_the_site_Å": 0.8, "neighbours": {"N": {"count": 1, "shortest_Å": 2.17, "mean_Å": 2.17}, "Ru": {"count": 8, "shortest_Å": 2.61, "mean_Å": 2.85}, "W": {"count": 1, "shortest_Å": 2.8, "mean_Å": 2.8}}, "charge_e": 0.69, "volume_Å³": 17.0, "moment_μB": 0.0}, "at_the_start": {"neighbours": {"N": {"count": 1, "shortest_Å": 2.06, "mean_Å": 2.06}, "Ru": {"count": 6, "shortest_Å": 2.58, "mean_Å": 2.86}, "W": {"count": 2, "shortest_Å": 2.64, "mean_Å": 2.81}}, "charge_e": 0.63, "volume_Å³": 18.2, "moment_μB": 0.0}, "at_the_top": {"neighbours": {"N": {"count": 2, "shortest_Å": 2.14, "mean_Å": 2.22}, "Ru": {"count": 2, "shortest_Å": 2.88, "mean_Å": 2.88}, "W": {"count": 2, "shortest_Å": 2.96, "mean_Å": 3.0}}, "charge_e": 1.08, "volume_Å³": 21.0, "moment_μB": 0.0, "atoms_near": "N -0.38 -0.95 1.88; N -0.62 -1.95 -1.05; N 0.67 1.82 -1.74; N -0.74 2.19 1.71; Ru -0.47 -2.71 0.85; Ru -2.37 1.41 -0.83; W -2.45 -1.21 -1.14; N -1.43 0.36 -2.65; W -0.19 3.03 0.04; N 1.63 -0.51 -2.84; N 2.84 -0.99 1.71; Ru 1.21 -1.68 2.78; N 3.31 0.67 -0.94; W 2.34 2.40 -1.20"}, "moving_most_across_the_top": "the guest", "at_the_end": {"neighbours": {"N": {"count": 2, "shortest_Å": 2.14, "mean_Å": 2.22}, "Ru": {"count": 2, "shortest_Å": 2.88, "mean_Å": 2.88}, "W": {"count": 2, "shortest_Å": 2.96, "mean_Å": 3.0}}, "charge_e": 1.08, "volume_Å³": 21.0, "moment_μB": 0.0}, "jump_Å": 2.03, "neighbours_left_behind": 5, "other_atoms_that_moved_over_1_Å": ["N 1.1"], "band": [[0.0, 0.0], [0.2, 0.24], [0.3, 0.1], [0.5, 0.2], [0.9, 0.43], [1.3, 0.48], [1.7, 0.39], [1.7, 0.51], [1.8, 0.79], [2.0]], "band's_warnings": ["barrier_unreliable"], "moved_with_spin": false, "rise_in_the_cell's_pressure_from_start_to_top_GPa": -0.45, "estimated_change_at_a_relaxed_volume_eV": {"barrier": 0.01}}, "notes_on_the_results": {"doubts": ["The end lies under 0.05 eV below the top, on the band or in the single points, so the guest may fall straight back.", "At the end, a host atom lies over 1 Å from its place in the hop of the host's own atom."]}}, {"hop": 2, "cell": 1, "between_sites_of": "W", "no_binding": "Beside the vacancy the guest led to an arrangement that is lower for the host's own atom too, and that gain would count as binding.", "barrier_eV": {"r²SCAN": 1.59, "PBEsol": 1.52, "RPBE": 1.59}, "end_over_start_eV": {"PBEsol": -0.28, "RPBE": -0.02}, "substitution_energy_eV": {"r²SCAN": 2.45, "PBEsol": 2.4, "RPBE": 2.35}, "barrier_of_the_host's_own_atom_eV": {"r²SCAN": 1.44, "RPBE": 1.39}, "log10_of_the_hop's_rate_per_s": {"100 °C": {"r²SCAN": -8.6, "PBEsol": -7.6, "RPBE": -8.6, "spread": 1.0}, "400 °C": {"r²SCAN": 1.2, "PBEsol": 1.8, "RPBE": 1.2, "spread": 0.6}}, "in_r²SCAN": {"with_no_vacancy": {"distance_from_the_site_Å": 0.3, "neighbours": {"N": {"count": 2, "shortest_Å": 2.14, "mean_Å": 2.29}, "Ru": {"count": 8, "shortest_Å": 2.54, "mean_Å": 2.85}, "W": {"count": 4, "shortest_Å": 3.0, "mean_Å": 3.12}}, "charge_e": 1.0, "volume_Å³": 14.4, "moment_μB": 0.0}, "at_the_start": {"neighbours": {"N": {"count": 1, "shortest_Å": 2.12, "mean_Å": 2.12}, "Ru": {"count": 9, "shortest_Å": 2.59, "mean_Å": 2.9}, "W": {"count": 2, "shortest_Å": 2.96, "mean_Å": 3.08}}, "charge_e": 0.86, "volume_Å³": 15.8, "moment_μB": 0.0, "atoms_near": "N 1.39 -1.29 -0.93; Ru 0.42 2.50 -0.52; Ru -1.43 -1.94 1.11; Ru -0.64 0.63 2.52; N -0.78 0.27 -2.66; Ru 1.74 -0.18 2.17; W -1.77 1.65 -1.70; Ru -2.96 0.05 0.20; N 1.97 1.57 -1.58; Ru -1.98 -1.64 -1.50; Ru 2.74 1.32 0.14; Ru 0.39 -3.03 -0.73; W 2.64 -1.76 0.44; Ru -1.89 2.48 1.05; W 1.53 2.40 2.08"}, "at_the_top": {"neighbours": {"N": {"count": 3, "shortest_Å": 1.98, "mean_Å": 2.2}, "Ru": {"count": 4, "shortest_Å": 2.76, "mean_Å": 3.03}, "W": {"count": 2, "shortest_Å": 2.84, "mean_Å": 3.12}}, "charge_e": 1.34, "volume_Å³": 16.9, "moment_μB": 0.0}, "moving_most_across_the_top": "the guest", "at_the_end": {"neighbours": {"N": {"count": 4, "shortest_Å": 2.05, "mean_Å": 2.13}, "Ru": {"count": 3, "shortest_Å": 2.59, "mean_Å": 2.85}, "W": {"count": 2, "shortest_Å": 2.99, "mean_Å": 3.17}}, "charge_e": 1.82, "volume_Å³": 13.4, "moment_μB": 0.0}, "jump_Å": 3.09, "neighbours_left_behind": 11, "other_atoms_that_moved_over_1_Å": [], "band": [[0.0, 0.0], [0.1, 0.14], [0.3, 0.28], [0.5, 0.45], [0.6, 0.47], [1.3, 1.29], [2.0, 1.44], [2.3, 1.52], [3.1, 0.56], [3.1, 0.15], [3.1, -0.41]], "other_bands'_tops_eV": ["2.12"], "moved_with_spin": false, "rise_in_the_cell's_pressure_from_start_to_top_GPa": 0.42, "estimated_change_at_a_relaxed_volume_eV": {"barrier": -0.02}}}, {"hop": 3, "cell": 2, "between_sites_of": "Ru", "doubts": ["Some of these results are doubtful; see the notes after them."], "barrier_eV": {"r²SCAN": 0.16, "PBEsol": 0.06, "RPBE": 0.17}, "end_over_start_eV": {"r²SCAN": 0.16, "PBEsol": 0.06, "RPBE": 0.17}, "substitution_energy_eV": {"r²SCAN": 1.09, "PBEsol": 1.03, "RPBE": 1.08}, "binding_to_the_vacancy_eV": {"r²SCAN": 0.47, "PBEsol": 0.62, "RPBE": 0.42}, "activation_over_the_host's_own_atom_eV": {"r²SCAN": -1.49, "PBEsol": -1.67, "RPBE": -1.51}, "barrier_of_the_host's_own_atom_eV": {"r²SCAN": 1.18, "PBEsol": 1.12, "RPBE": 1.26}, "vacancy's_formation_energy_with_no_guest_eV": {"r²SCAN": 0.17, "PBEsol": 0.48, "RPBE": 0.08}, "log10_of_the_hop's_rate_per_s": {"100 °C": {"r²SCAN": 10.7, "PBEsol": 12.1, "RPBE": 10.6, "spread": 1.5}, "400 °C": {"r²SCAN": 11.9, "PBEsol": 12.7, "RPBE": 11.9, "spread": 0.8}}, "in_r²SCAN": {"with_no_vacancy": {"distance_from_the_site_Å": 0.1, "neighbours": {"N": {"count": 1, "shortest_Å": 2.34, "mean_Å": 2.34}, "Ru": {"count": 7, "shortest_Å": 2.57, "mean_Å": 2.73}, "W": {"count": 3, "shortest_Å": 2.83, "mean_Å": 2.88}}, "charge_e": 0.47, "volume_Å³": 16.0, "moment_μB": 0.0}, "at_the_start": {"neighbours": {"N": {"count": 1, "shortest_Å": 2.25, "mean_Å": 2.25}, "Ru": {"count": 6, "shortest_Å": 2.57, "mean_Å": 2.76}, "W": {"count": 3, "shortest_Å": 2.83, "mean_Å": 2.91}}, "charge_e": 0.49, "volume_Å³": 18.0, "moment_μB": 0.0}, "at_the_top": {"neighbours": {"N": {"count": 1, "shortest_Å": 2.31, "mean_Å": 2.31}, "Ru": {"count": 5, "shortest_Å": 2.57, "mean_Å": 2.8}, "W": {"count": 3, "shortest_Å": 3.07, "mean_Å": 3.13}}, "charge_e": 0.56, "volume_Å³": 19.0, "moment_μB": 0.0}, "moving_most_across_the_top": "the guest", "at_the_end": {"neighbours": {"N": {"count": 1, "shortest_Å": 2.31, "mean_Å": 2.31}, "Ru": {"count": 5, "shortest_Å": 2.57, "mean_Å": 2.8}, "W": {"count": 3, "shortest_Å": 3.07, "mean_Å": 3.13}}, "charge_e": 0.56, "volume_Å³": 19.0, "moment_μB": 0.0}, "jump_Å": 1.15, "neighbours_left_behind": 5, "other_atoms_that_moved_over_1_Å": [], "band": [[0.0, 0.0], [0.1, -0.02], [0.2, 0.0], [0.5, 0.12], [0.9, 0.23], [1.1, 0.23], [1.1, 0.23]], "band's_warnings": ["barrier_unreliable", "neb_end_point"], "moved_with_spin": false, "rise_in_the_cell's_pressure_from_start_to_top_GPa": -0.63, "estimated_change_at_a_relaxed_volume_eV": {"barrier": 0.0}}, "notes_on_the_results": {"doubts": ["The end lies under 0.05 eV below the top, on the band or in the single points, so the guest may fall straight back."]}}, {"hop": 4, "cell": 3, "between_sites_of": "Ru", "no_barrier": "The guest hardly rests at its start, as its path rises by under 0.05 eV, on the band or in the single points.", "no_binding": "The pair falls from its start with hardly any barrier, so that is no resting place.", "substitution_energy_eV": {"r²SCAN": -0.79, "PBEsol": -0.97, "RPBE": -0.65}, "barrier_of_the_host's_own_atom_eV": {"r²SCAN": 0.61, "PBEsol": 0.64, "RPBE": 0.46}, "host_settled_by_eV": {"r²SCAN": 0.26}, "in_r²SCAN": {"with_no_vacancy": {"distance_from_the_site_Å": 0.3, "neighbours": {"Ru": {"count": 5, "shortest_Å": 2.59, "mean_Å": 2.71}, "W": {"count": 5, "shortest_Å": 2.85, "mean_Å": 3.05}}, "charge_e": 0.19, "volume_Å³": 18.7, "moment_μB": 0.0}, "at_the_start": {"neighbours": {"N": {"count": 1, "shortest_Å": 2.53, "mean_Å": 2.53}, "Ru": {"count": 4, "shortest_Å": 2.52, "mean_Å": 2.72}, "W": {"count": 4, "shortest_Å": 2.83, "mean_Å": 2.91}}, "charge_e": 0.43, "volume_Å³": 18.1, "moment_μB": 0.0}}}], "run_times": ["r²SCAN relaxations and elastic bands in our DFT code, for a hop into a vacancy, 3 runs (107 atoms): 35 to 79 s each on one H200.", "searches for lower electronic states, and single points in r²SCAN, PBEsol and RPBE, in our DFT code, 6 runs (107 to 108 atoms): 39 to 167 s each on one H200.", "a search for paths on the learned potential PET-MAD-S 1.6, 4 runs (107 atoms): 455 to 806 s each on 4 vCPUs (AMD EPYC).", "r²SCAN relaxations and elastic bands in our DFT code, for a hop into a vacancy, 5 runs (107 atoms): 40 to 81 s each on one H100.", "searches for lower electronic states, and single points in r²SCAN, PBEsol and RPBE, in our DFT code, 10 runs (107 to 108 atoms): 39 to 123 s each on one H100.", "r²SCAN relaxations in our DFT code, of a guest on the host's site, 4 runs (108 atoms): 229 to 321 s each on 8 vCPUs (AMD EPYC 9755).", "r²SCAN relaxation of an element's crystal in our DFT code, 3 runs (1 to 2 atoms): 9 to 18 s each on 8 vCPUs (AMD EPYC).", "PBEsol relaxation of an element's crystal in our DFT code, 3 runs (1 to 2 atoms): 7 to 12 s each on 8 vCPUs (AMD EPYC).", "RPBE relaxation of an element's crystal in our DFT code, 3 runs (1 to 2 atoms): 8 to 16 s each on 8 vCPUs (AMD EPYC)."]}